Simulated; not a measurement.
{"series": "Wet etching by water, with 3 further water molecules: Si(NH₂)₃ bound to SiH₃ through a bridge", "what_changes": "the bridge", "about": "These values are gathered from the members' own records, and the series may have further members that aren't given here. A pair of members is compared in the methods that have both. The methods disagree on it if two put it in opposite orders, each by more than any stated margin, and it's otherwise too close to tell if one is within that margin. Signs are counted likewise. A percentage is null where the mean size is within the margin. Agreement between methods doesn't show that they're right.", "quantities": [{"quantity": "the free-energy barrier at 25 °C, in kJ/mol, as the largest rise from the separate reactants, their complex or an intermediate", "methods_and_checks": ["Each cluster is a free molecule, whose name gives the bond that breaks after a dash, or as atoms 1 and 2 of its SMILES, and one step's rate isn't a film's etch rate. The functionals' values are def2-TZVPD single points by PySCF 2.15.1, in SMD water unless another continuum is named, on B3LYP-D4's structures, which a learned potential proposed, and with B3LYP-D4's vibrations. Any CCSD(T) is Psi4 1.11's DLPNO, with MP2's correction to the basis limit and ωB97M-V's solvation. The separate reactants are the cluster alone, and the etchant with its waters, each at 1 mol/L but for water, which is pure. Every method's barrier is along the path whose top is the lowest found by ωB97M-V, though it may start from a minimum beside that path, and every method's highest free energy is on that same path, which needn't be the lowest by the other methods. These calculations missed their check against measurements. ωB97M-V's barriers are 13 kJ/mol (17%) off on average for molecules in water, and order 49 of 53 clearly different pairs rightly, but its differences are about as far off as the measured ones are large. Against films' etch rates it's 27 kJ/mol (30%) off for Si, Ge and their compounds, and 44 (54%) too low for metals' oxides. It orders only 24 of 35 clear pairs of films rightly, and wrongly makes nitride faster than silica in dilute HF, and Ge slower than Si in H₂O₂."]}, {"quantity": "the path's highest free energy above the separate reactants at 25 °C, in kJ/mol", "methods_and_checks": ["Each cluster is a free molecule, whose name gives the bond that breaks after a dash, or as atoms 1 and 2 of its SMILES, and one step's rate isn't a film's etch rate. The functionals' values are def2-TZVPD single points by PySCF 2.15.1, in SMD water unless another continuum is named, on B3LYP-D4's structures, which a learned potential proposed, and with B3LYP-D4's vibrations. Any CCSD(T) is Psi4 1.11's DLPNO, with MP2's correction to the basis limit and ωB97M-V's solvation. The separate reactants are the cluster alone, and the etchant with its waters, each at 1 mol/L but for water, which is pure. Every method's barrier is along the path whose top is the lowest found by ωB97M-V, though it may start from a minimum beside that path, and every method's highest free energy is on that same path, which needn't be the lowest by the other methods. These calculations missed their check against measurements. ωB97M-V's barriers are 13 kJ/mol (17%) off on average for molecules in water, and order 49 of 53 clearly different pairs rightly, but its differences are about as far off as the measured ones are large. Against films' etch rates it's 27 kJ/mol (30%) off for Si, Ge and their compounds, and 44 (54%) too low for metals' oxides. It orders only 24 of 35 clear pairs of films rightly, and wrongly makes nitride faster than silica in dilute HF, and Ge slower than Si in H₂O₂."], "members": [{"member": "Si(NH₂)₃–OSiH₃", "ωB97M-V": 72.2, "PBE0-D3(BJ)": 64.0, "r²SCAN-D4": 56.4, "LC-ωPBE-D3(BJ)": 65.8, "CCSD(T)": 79.8, "ωB97M-V in C-PCM": 80.9}, {"member": "Si(NH₂)₃–NHSiH₃", "ωB97M-V": 77.1, "PBE0-D3(BJ)": 71.1, "r²SCAN-D4": 64.7, "LC-ωPBE-D3(BJ)": 73.9, "CCSD(T)": 85.9, "ωB97M-V in C-PCM": 80.5}, {"member": "Si(NH₂)₃–N(SiH₃)₂", "ωB97M-V": 83.7, "PBE0-D3(BJ)": 77.0, "r²SCAN-D4": 71.5, "LC-ωPBE-D3(BJ)": 80.1, "CCSD(T)": 92.5, "ωB97M-V in C-PCM": 88.6}, {"member": "Si(NH₂)₃–CH₂SiH₃", "ωB97M-V": 104.9, "PBE0-D3(BJ)": 100.6, "r²SCAN-D4": 90.6, "LC-ωPBE-D3(BJ)": 109.9, "ωB97M-V in C-PCM": 115.8}], "agreement": {"margin": 4.0, "all methods": {"on_each_member's_sign": {"agree": 4, "disagree": 0}, "on_each_pair's_order": {"agree": 5, "disagree": 0, "too_close_to_tell": 1}}, "PBE0-D3(BJ) against ωB97M-V": {"on_each_member's_sign": {"agree": 4, "disagree": 0}, "on_each_pair's_order": {"agree": 6, "disagree": 0}, "mean_difference": -6.3, "mean_absolute_difference_as_percent_of_the_mean_size": 7.5, "mean_absolute_difference_in_changes_between_members_as_percent_of_their_mean_size": 11.8}, "r²SCAN-D4 against ωB97M-V": {"on_each_member's_sign": {"agree": 4, "disagree": 0}, "on_each_pair's_order": {"agree": 6, "disagree": 0}, "mean_difference": -13.7, "mean_absolute_difference_as_percent_of_the_mean_size": 16.2, "mean_absolute_difference_in_changes_between_members_as_percent_of_their_mean_size": 12.1}, "LC-ωPBE-D3(BJ) against ωB97M-V": {"on_each_member's_sign": {"agree": 4, "disagree": 0}, "on_each_pair's_order": {"agree": 6, "disagree": 0}, "mean_difference": -2.05, "mean_absolute_difference_as_percent_of_the_mean_size": 5.4, "mean_absolute_difference_in_changes_between_members_as_percent_of_their_mean_size": 33.0}, "ωB97M-V in C-PCM against ωB97M-V": {"on_each_member's_sign": {"agree": 4, "disagree": 0}, "on_each_pair's_order": {"agree": 5, "disagree": 0, "too_close_to_tell": 1}, "mean_difference": 6.97, "mean_absolute_difference_as_percent_of_the_mean_size": 8.3, "mean_absolute_difference_in_changes_between_members_as_percent_of_their_mean_size": 25.1}, "CCSD(T) against ωB97M-V": {"on_each_member's_sign": {"agree": 3, "disagree": 0}, "on_each_pair's_order": {"agree": 3, "disagree": 0}, "mean_difference": 8.4, "mean_absolute_difference_as_percent_of_the_mean_size": 10.8, "mean_absolute_difference_in_changes_between_members_as_percent_of_their_mean_size": 10.4}}}, {"quantity": "the free energy of the whole reaction with the neutral reagent, between separate molecules with no explicit water at 25 °C, in kJ/mol", "methods_and_checks": ["Each cluster is a free molecule, whose name gives the bond that breaks after a dash, or as atoms 1 and 2 of its SMILES, and one step's rate isn't a film's etch rate. The functionals' values are def2-TZVPD single points by PySCF 2.15.1, in SMD water unless another continuum is named, on B3LYP-D4's structures, which a learned potential proposed, and with B3LYP-D4's vibrations. Any CCSD(T) is Psi4 1.11's DLPNO, with MP2's correction to the basis limit and ωB97M-V's solvation. The separate reactants are the cluster alone, and the etchant with its waters, each at 1 mol/L but for water, which is pure.", "Against eight measured equilibria, ωB97M-V's net reactions are 28 kJ/mol (109%) too favourable for the four in which HF replaces a borate's OH, and 6 (47%) off on average for the rest."], "members": [{"member": "Si(NH₂)₃–OSiH₃", "ωB97M-V": 6.8, "PBE0-D3(BJ)": 7.5, "r²SCAN-D4": 6.6, "LC-ωPBE-D3(BJ)": 8.8, "CCSD(T)": 8.6, "ωB97M-V in C-PCM": 7.3}, {"member": "Si(NH₂)₃–NHSiH₃", "ωB97M-V": -40.0, "PBE0-D3(BJ)": -36.6, "r²SCAN-D4": -42.0, "LC-ωPBE-D3(BJ)": -35.9, "CCSD(T)": -38.2, "ωB97M-V in C-PCM": -43.5}, {"member": "Si(NH₂)₃–N(SiH₃)₂", "ωB97M-V": -39.8, "PBE0-D3(BJ)": -35.9, "r²SCAN-D4": -43.0, "LC-ωPBE-D3(BJ)": -33.3, "CCSD(T)": -39.8, "ωB97M-V in C-PCM": -43.4}, {"member": "Si(NH₂)₃–CH₂SiH₃", "ωB97M-V": -101.9, "PBE0-D3(BJ)": -94.9, "r²SCAN-D4": -105.5, "LC-ωPBE-D3(BJ)": -95.4, "CCSD(T)": -101.1, "ωB97M-V in C-PCM": -106.7}], "agreement": {"margin": 4.0, "all methods": {"on_each_member's_sign": {"agree": 4, "disagree": 0}, "on_each_pair's_order": {"agree": 5, "disagree": 0, "too_close_to_tell": 1}}, "PBE0-D3(BJ) against ωB97M-V": {"on_each_member's_sign": {"agree": 4, "disagree": 0}, "on_each_pair's_order": {"agree": 5, "disagree": 0, "too_close_to_tell": 1}, "mean_difference": 3.75, "mean_absolute_difference_as_percent_of_the_mean_size": 8.0, "mean_absolute_difference_in_changes_between_members_as_percent_of_their_mean_size": 5.9}, "r²SCAN-D4 against ωB97M-V": {"on_each_member's_sign": {"agree": 4, "disagree": 0}, "on_each_pair's_order": {"agree": 5, "disagree": 0, "too_close_to_tell": 1}, "mean_difference": -2.25, "mean_absolute_difference_as_percent_of_the_mean_size": 4.8, "mean_absolute_difference_in_changes_between_members_as_percent_of_their_mean_size": 3.5}, "LC-ωPBE-D3(BJ) against ωB97M-V": {"on_each_member's_sign": {"agree": 4, "disagree": 0}, "on_each_pair's_order": {"agree": 5, "disagree": 0, "too_close_to_tell": 1}, "mean_difference": 4.78, "mean_absolute_difference_as_percent_of_the_mean_size": 10.1, "mean_absolute_difference_in_changes_between_members_as_percent_of_their_mean_size": 4.9}, "CCSD(T) against ωB97M-V": {"on_each_member's_sign": {"agree": 4, "disagree": 0}, "on_each_pair's_order": {"agree": 5, "disagree": 0, "too_close_to_tell": 1}, "mean_difference": 1.1, "mean_absolute_difference_as_percent_of_the_mean_size": 2.3, "mean_absolute_difference_in_changes_between_members_as_percent_of_their_mean_size": 2.0}, "ωB97M-V in C-PCM against ωB97M-V": {"on_each_member's_sign": {"agree": 4, "disagree": 0}, "on_each_pair's_order": {"agree": 5, "disagree": 0, "too_close_to_tell": 1}, "mean_difference": -2.85, "mean_absolute_difference_as_percent_of_the_mean_size": 6.6, "mean_absolute_difference_in_changes_between_members_as_percent_of_their_mean_size": 4.9}}}]}